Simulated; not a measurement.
{"formula": "Au", "space_group": "Fm-3m", "property": "dilute substitutional solute", "of": {"solute": "Al"}, "method": {"name": "r²SCAN supercell, relaxed in a fixed cell and corrected for its strain", "program": "dft", "known_error": "In pure non-magnetic metals, plain r²SCAN missed 22 measured heats of solution by 0.13 eV on average and up to 0.5, 32 changes of volume by 0.6 Å³ and up to 3.8, with transition metals' the worst, and 18 bindings with a vacancy by 0.07 eV and up to 0.2, and all three heats at saturation were 0.3 to 0.7 eV too high."}, "notes": ["One atom of Al took the place of one of Au in a supercell of 48 atoms that repeats every 10.1 Å, and the atoms were relaxed in the fixed cell.", "No site between the atoms was calculated. Each relaxation kept its starting symmetry, so a lower form with less would have been missed. Zero-point motion and the entropy of vibrations are left out.", "The values leave out spin–orbit coupling."], "values": {"replaces": "Au", "heat_of_solution_from_its_element_eV": -0.78, "heat_of_solution_at_saturation_eV": 0.28, "change_of_volume_Å3_per_solute_atom": -2.8, "strongest_binding_with_a_neighbouring_vacancy_eV": 0.07}, "structure": {"cell": {"a": 4.124}, "sites": [["Au", "4a", 0, 0, 0]], "relaxed_in": "r²SCAN", "starting_structure": "a measured one from the Crystallography Open Database"}, "ground_state": {"method": "r²SCAN", "program": "dft", "energy_above_hull_meV_per_atom": 0, "magnetic_order": "none"}, "notes_on_the_results": {"notes": ["Its heat of solution is −0.78 eV, counted from fcc Al (space group Fm-3m), so dissolving it gives off heat. At saturation the heat is 0.28 eV, with a chemical potential, counted from the element at 0 K, of −1.06 eV for Al, in equilibrium with solid Au₄Al from the Materials Project. The higher that is, the less dissolves.", "Relaxing moves the nearest atoms: 12 Au by 0.05 Å inwards on average. By the cell's stress and the host's bulk modulus, each atom of Al would shrink the crystal by 2.8 Å³, or 16% of a mean atom's volume. No moment was put on the solute.", "Its binding energy with a vacancy of Au at 2.92 Å is 0.07 eV, so they attract. There the Al moves 0.03 Å towards the empty site. That is counted from the solute and the vacancy in cells of their own, with every cell corrected for its strain."]}, "run_times": {"this_property": ["Choice of a supercell: 2 s on 16 vCPUs (AMD EPYC).", "r²SCAN single point, 3 runs (1 atom, 8,640 k-points): 40 to 45 s each on 4 vCPUs (AMD EPYC), summing to 2.2 min.", "r²SCAN single point, 3 runs (180 k-points): from 2.7 min (48 atoms) to 5.8 min (47 atoms) on 16 vCPUs (AMD EPYC), summing to 12 min.", "r²SCAN relaxation in a fixed cell, 6 runs (3×3×3 k-mesh): from 43 s (48 atoms, 3 steps) to 1.8 min (47 atoms, 5 steps) on 16 vCPUs (AMD EPYC), summing to 7.1 min.", "Together these used 5.2 vCPU-hours.", "Its runs, timed or not, include those on the perfect crystal, but not any shared ones behind its elements' energies and its competing phases."]}}